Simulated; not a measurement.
{"formula": "NiWO4", "space_group": "P2/c", "property": "the electronic and static permittivities, Born charges and optical vibrations at Γ", "method": {"name": "the dielectric response, starting from the crystal as relaxed in r²SCAN", "program": "our DFT code", "run_in": "r²SCAN, with HSE06's ε∞", "as_run": ["Our DFT code calculated the vibrations at Γ and the Born charges in r²SCAN, from the forces and the Berry phases with atoms moved, for the relaxed crystal, in its magnetic order. Perturbation theory here doesn't take that functional with spin, so the electronic permittivity is HSE06's, on the same structure. In our tests HSE06's electronic permittivity was 5% below the measured one in MnO, and 7 to 25% below PBEsol+U's in four oxides."], "by_quantity": ["birefringence: HSE06, on the structure from r²SCAN, of the electrons alone, at long wavelengths; in size", "electronic permittivity: HSE06, on the structure from r²SCAN", "refractive index: HSE06, on the structure from r²SCAN, of the electrons alone, at long wavelengths"], "in_general": "Perturbation theory gives the electronic permittivity and, except in most magnets, the Born charges. Where it can't take the ground state's functional, another stands in. Harmonic vibrations give the ions' part. Against measurements, r²SCAN's electronic permittivity was typically 5% off (HSE06's 2%), at worst 31% high or 66% low, and the top frequency 3%. Across 120 crystals, r²SCAN's static permittivity was typically 4% off below 20, and 21% above. Our DFT code gives the electrons' response and force constants. A repeat uses VASP. Our own scripts take slopes where runs give only forces or Berry phases, impose symmetry and sum rules, find the modes, and apply Gonze and Lee's formulas."}, "notes": ["Our DFT code calculated the vibrations at Γ and the Born charges in r²SCAN, from the forces and the Berry phases with atoms moved, for the relaxed crystal, in its magnetic order. Perturbation theory here doesn't take that functional with spin, so the electronic permittivity is HSE06's, on the same structure. In our tests HSE06's electronic permittivity was 5% below the measured one in MnO, and 7 to 25% below PBEsol+U's in four oxides."], "structure": {"cell": {"a": 4.583, "b": 5.661, "c": 4.903, "beta": 89.84}, "sites": [["Ni", "2e", 0, 0.1565, 0.25], ["W", "2f", 0.5, 0.6802, 0.25], ["O", "4g", 0.241, 0.1219, 0.5953], ["O", "4g", 0.2792, 0.3911, 0.0691]], "relaxed_in": "r²SCAN", "starting_structure": "a measured one from the Crystallography Open Database"}, "values": {"electronic_permittivity": "4.98 (in HSE06, on the structure from r²SCAN)", "static_permittivity": 15.0, "refractive_index": "2.231 (in HSE06, on the structure from r²SCAN)", "birefringence": "0.126 (in HSE06, on the structure from r²SCAN)", "lowest_optical_vibration_at_Γ_in_cm⁻¹": "97 (in r²SCAN)", "highest_vibration_at_Γ_without_the_longitudinal_shift_in_cm⁻¹": "874 (in r²SCAN)", "highest_vibration_at_Γ_with_the_longitudinal_shift_in_cm⁻¹": 897}, "notes_on_the_results": {"notes": ["Electronic permittivity ε∞, with the ions held: 4.77 along b, and from 4.83 to 5.34 in the plane of a and c, with a mean of 4.98. Well below the gap and above the vibrations, the mean gives a refractive index of 2.231, and the birefringence is 0.126.", "Born charges in e, as means over directions: Ni +2.49 (principal values +2.20, +2.35 and +2.92), W +6.71 (principal values +5.70, +6.40 and +8.03), O1 −2.18 (principal values −4.24, −1.40 and −0.89), O2 −2.43 (principal values −3.90, −2.39 and −0.98).", "Static permittivity, with the ions free and the cell held: 12.2 along b, and from 12.0 to 20.6 in the plane of a and c, with a mean of 15.0. Of the 9.98 that the ions add to the mean, 2.17 comes from the vibration at 261 cm⁻¹ (kinetic energy 67% O, 18% Ni and 15% W), 1.23 from that at 332 cm⁻¹ (86% O and 10% W) and 1.22 from that at 550 cm⁻¹ (89% O and 11% W). The lowest vibration that adds 0.1 or more is at 184 cm⁻¹ (48% Ni, 27% O and 25% W), and adds 0.46. The polar vibrations' mean frequency, weighted by what each adds and taken over inverse squares, is 303 cm⁻¹.", "Optical vibrations at Γ, without the longitudinal shift, run from 97 to 874 cm⁻¹, and number 33. The lowest one's kinetic energy is 88% W, and the highest one's 97% O. With the field that a long polar wave brings, the highest frequency in any direction is 897 cm⁻¹, and that vibration's kinetic energy is 89% O and 10% W.", "For comparison, the crystal was relaxed again and calculated wholly in PBEsol, with a U of 6.2 eV on Ni and 6.2 eV on W. Its volume there is 1.2% larger. That gives a mean electronic permittivity of 5.44 and a static one of 15.3, with the lowest vibration at 101 cm⁻¹."]}, "run_times": {"this_calculation": ["Our DFT code, r²SCAN finite-difference Γ-point phonons with their ground state (24 atoms, 75 k-points, spin-polarised): 40 min on 16 vCPUs (AMD EPYC).", "Our DFT code, r²SCAN single point with Berry-phase polarisation, 19 runs (24 atoms, 120 k-points, spin-polarised): 75 s to 4.0 min each on 16 vCPUs, summing to 43 min.", "Our DFT code, HSE06 single point (24 atoms, 18 k-points, spin-polarised): 2.2 min on 16 vCPUs (AMD EPYC).", "Our DFT code, HSE06 DFPT permittivity and Born charges with their ground state (24 atoms, 18 k-points, spin-polarised): 22 min on 32 vCPUs (AMD EPYC).", "Our DFT code, PBEsol+U single point (24 atoms, 36 k-points, spin-polarised): 15 s on 4 vCPUs (Intel Xeon).", "Our DFT code, PBEsol+U single point (24 atoms, 150 k-points, spin-polarised): 24 s on 16 vCPUs (Intel Xeon).", "Our DFT code, PBEsol+U relaxation (24 atoms, 36 k-points, spin-polarised, 6 steps): 58 s on 16 vCPUs (Intel Xeon).", "Our DFT code, PBEsol+U single point with band energies, 3 runs (24 atoms, 150 k-points, spin-polarised): from 28 s (bands at 10 k-points) to 2.2 min (bands at 93 k-points) on 16 vCPUs (Intel Xeon), summing to 3.4 min.", "Our DFT code, PBEsol+U DFPT Γ-point phonons, permittivity and Born charges with their ground state (24 atoms, 36 k-points, 144-point k-mesh for the field's response in a reduced basis, spin-polarised): 17 min on 16 vCPUs (AMD EPYC).", "Together these used 40 vCPU-hours."]}}